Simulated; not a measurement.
{"formula": "RbHgCl3", "space_group": "C2/m", "property": "effective masses", "method": {"name": "r²SCAN+rVV10 without spin–orbit coupling or phonons, as the bare bands' conductivity masses, averaged over each edge's carriers at 300 K", "program": "The DFT code and BoltzTraP2 26.3.1", "known_error": "In our tests against HSE06 with spin–orbit coupling, r²SCAN's mean masses were 8% off for the electrons of 12 semiconductors and 13% off for the holes of nine, which were mostly too light."}, "notes": ["A carrier's mass is the harmonic mean over directions.", "The distance to the next band is the least at one k-point, among the states within 0.1 eV of the edge.", "The remaining notes are on the crystal's structure and ground state.", "The gap of a halide in r²SCAN+rVV10 is typically 25 to 35% too narrow, by our tests."], "caution": "The crystal's structure or ground state is in some doubt; see the notes after the results.", "values": {"electron_mass_mₑ": 0.58, "electron_masses_by_direction_mₑ": {"at 11° from [10−1]": 0.45, "along b": 0.62, "at 30° from the normal to the ab plane": 0.73}, "electron_density_of_states_mass_mₑ": 0.57, "effective_density_of_conduction_states_at_300_K_per_cm3": 1.1e+19, "conduction_bottom_at": "Γ", "distance_to_the_next_conduction_band_eV": 0.83, "hole_mass_mₑ": 2.8, "hole_masses_by_direction_mₑ": {"along b": 1.4, "at 24° from [10−1]": 4.8, "at 29° from [101]": 7.5}, "hole_density_of_states_mass_mₑ": 3.1, "effective_density_of_valence_states_at_300_K_per_cm3": 1.3e+20, "valence_top_at": "Γ", "distance_to_the_next_valence_band_eV": 0.03}, "structure": {"cell": {"a": 13.441, "b": 9.966, "c": 4.541, "beta": 92.19}, "sites": [["Rb", "4i", 0.2244, 0, 0.2305], ["Hg", "4g", 0, 0.3032, 0], ["Cl", "4i", 0.3965, 0, 0.7455], ["Cl", "8j", 0.1322, 0.2061, 0.7184]], "relaxed_in": "r²SCAN+rVV10", "starting_structure": "a calculated one from the Alexandria database"}, "ground_state": {"method": "r²SCAN+rVV10", "program": "dft", "energy_above_hull_meV_per_atom": 43, "magnetic_order": "none"}, "notes_on_the_results": {"notes": ["The remaining notes are on the crystal's structure and ground state.", "The crystal lies 43 meV per atom above another structure of this formula, one built by analogy with a form of RbCdCl₃, in space group Pnma."]}, "run_times": {"this_property": ["r²SCAN+rVV10 single point with band energies, 5 runs (10 atoms, 32 k-points): from 8 s (bands at 51 k-points) to 16 s (bands at 320 k-points) on 16 vCPUs, summing to 53 s.", "r²SCAN+rVV10 single point with band energies (10 atoms, 32 k-points, bands at 5 k-points): 10 s on 4 vCPUs (Intel Xeon).", "BoltzTraP2, band interpolation and Boltzmann transport (10 atoms, 5 bands, 464 irreducible k-points): 21 s on 4 vCPUs (AMD EPYC).", "Together these used 16 vCPU-minutes."]}}